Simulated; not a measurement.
{"formula": "SrMnFeAs2", "space_group": "I-4m2", "property": "magnetic moments under pressure", "method": {"name": "r²SCAN, from cells of slightly less and more volume with the shape and atoms relaxed, at 0 K", "program": "dft", "known_error": "In our tests of r²SCAN on three strongly magnetic metals, the net moment's fall with pressure was within 12% of the measured one in two of them, but three times too small in YFe₂, and in 29 crystals whose d ln m/d ln V was 1 or more, another meta-GGA found no magnetic order in half, and typically differed by a factor of two in the rest."}, "notes": ["The remaining notes are on the crystal's structure and ground state.", "r²SCAN puts the magnetic metals Cr, Fe and Co too low in energy beside many of their compounds, so one that has been made can seem unstable, most of all where that element is among its competing phases.", "r²SCAN can give a metal moments that are too large, or that the real one lacks, and can choose the wrong order."], "caution": "The crystal's structure or ground state is in some doubt; see the notes after the results.", "values": {"log_moment_slope_with_log_volume": 0.47, "hydrostatic_bulk_modulus_GPa": 55.9}, "structure": {"cell": {"a": 3.996, "c": 13.025}, "sites": [["Sr", "2a", 0, 0, 0], ["Mn", "2c", 0, 0.5, 0.25], ["Fe", "2d", 0, 0.5, 0.75], ["As", "4e", 0, 0, 0.3637]], "relaxed_in": "r²SCAN", "starting_structure": "a calculated one from the Alexandria database"}, "ground_state": {"method": "r²SCAN", "program": "dft", "energy_above_hull_meV_per_atom": 39, "magnetic_order": "antiferromagnetic"}, "notes_on_the_results": {"notes": ["With 2% less and more volume (steps of 0.02 in ln V), and the shape and atoms relaxed, in the same magnetic order, the pressure changes by +1.16 and −1.07 GPa, which is a bulk modulus of 55.9 GPa. Each 1% of volume changes a by 0.30% and c by 0.41%.", "The integral of the spin density's size, which is 1.48 μB per atom, changes by −0.97% when squeezed and by +0.92% when stretched, so d ln m/d ln V is 0.47.", "The remaining notes are on the crystal's structure and ground state.", "In its magnetic order, a distortion strains the crystal by up to 1.5% and shifts atoms by up to 0.08 Å, which is averaged out in the structure that is given.", "The ground state's bands, in r²SCAN, touch or overlap only slightly, and that functional can close a real gap."]}, "run_times": {"this_property": ["r²SCAN relaxation in a fixed cell, 6 runs (20 atoms, 240 k-points, spin-polarised): from 65 s (1 step) to 1.8 min (5 steps) on 16 vCPUs (AMD EPYC), summing to 8.8 min."]}}